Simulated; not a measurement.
{"about": "The threshold displacement energy is the least kinetic energy that one atom of a crystal has to be given for a defect to be left behind. It decides which ions and electrons damage the crystal in plasma etching, ion implantation and electron microscopy, and it depends strongly on the direction of the kick.", "case": "Te, bonded to 6 Sb, in Sb2Te3 (tetradymite structure), kicked in one direction (about 3° off the line of one of its bonds, towards that neighbour, 3° from pointing at a bonded neighbour)", "series": ["Displacing Te, bonded to 6 Sb, in Sb2Te3 (tetradymite structure), as the kick's direction (indexed in hexagonal axes) changes", "Displacing an atom X, bonded to 6 A, in crystals A2X3 of the tetradymite structure, with the kick's direction fixed (about 3° off the line of one of its bonds, towards that neighbour, 3° from pointing at a bonded neighbour), as the crystal changes"], "method": "Born–Oppenheimer molecular dynamics in r²SCAN, in VASP (plane waves to 300 eV, the PAW files Sb, Te, one mean-value k-point, no spin, and Gaussian smearing of 0.1 eV), in a cell of 140 atoms at the lattice constants of r²SCAN+rVV10. One atom of the relaxed crystal is given the kick, and our own velocity Verlet integrator moves the atoms on VASP's forces. Friction on the half of the atoms that lie farthest from the kick stands in for the rest of the crystal. A trajectory ends once every atom is back on a site of its own element, though not necessarily its first one, or once the damage has stopped changing. What is left is then relaxed, and counts as damage if an atom is still out of place and the cell lies over 0.5 eV above the perfect one. The kick is raised in strides of 20%, or more while no atom gets far, and the first stride that leaves damage is halved. Where an atom first went over 1.8 bonds and came back, at under two thirds of the threshold, the kicks 9.5% on either side are tried too. This is the bulk crystal, in which the next layer stops an atom that would leave a monolayer.", "limits": "The nuclei are classical and start at rest, with no thermal or zero-point motion, which would blur the threshold. The electrons stay in their lowest state without spin, so excited states and doping play no part. The cell as a whole is neutral, though a vacancy and an interstitial in it can take opposite charges. Damage counts as lasting if it's still there at the end, however small the barrier to its healing, so much of it may not survive at room temperature. A stronger kick doesn't always leave more damage, and a narrow window of damage can be missed between the kicks that were tried, or below them.", "tests_of_the_method": "The cell's size, the friction and the rules for ending a trajectory were tested without DFT, on 180 thresholds in eight classical models of Si, diamond, SiC, GaN, CdTe, quartz and MgO, against longer runs in cells of about 4,000 atoms with no friction, and with the damage relaxed in both. Of the thresholds for any damage, 60% were the same and 86% within 20%, but 8% differed by over a factor of 1.5, and those for a vacancy and an interstitial did about as well. In the same models a search in steps of 9.5% found a lower window of damage in a tenth of the cases, a median 30% lower. The PAW files' errors at short range are from two free atoms' energy in r²SCAN, in VASP at 400 eV, less that with all electrons, in PySCF. Of 24 relaxed vacancy–interstitial pairs that were drawn at random (in Al2O3, AlN, GaAs, Ge, MgO, Si3N4, SiC, SiGe, SiO2), and run for 0.5 ps at about 250 K, 24 lasted. ", "lab_check": "In crystals of this sort these thresholds haven't been checked against measurements. In oxides, the same method's least thresholds for O came out 60% and 72% under two measured ones.", "crystal_in_r²SCAN": {"name": "Sb2Te3 (tetradymite structure)", "axes_in_which_directions_are_indexed_Å": {"a": [4.286, 0.0, 0.0], "b": [-2.143, 3.712, 0.0], "c": [0.0, 0.0, 31.085]}, "volume_per_atom_Å³": 32.96, "masses_Da": {"Sb": 121.76, "Te": 127.6}, "shortest_distance_between_the_supercell's_images_Å": 17.2, "the_struck_atom's_bonds_Å": {"Sb": [3.16, 3.16, 3.17, 3.17, 3.17, 3.18]}, "note": "The cell, and so its axes and volume, are r²SCAN+rVV10's.", "the_struck_atom's_Bader_charge": -0.49, "mean_Bader_charges": {"Sb": 0.59, "Te": -0.39}}, "direction": {"name": "about 3° off the line of one of its bonds, towards that neighbour, 3° from pointing at a bonded neighbour", "unit_vector": [0.021, -0.749, -0.663], "atoms_near_its_line": [{"element": "Sb", "ahead_Å": 0.35, "aside_Å": 3.15}, {"element": "Sb", "ahead_Å": 0.44, "aside_Å": 3.15}, {"element": "Sb", "ahead_Å": 3.17, "aside_Å": 0.17}, {"element": "Te", "ahead_Å": 3.32, "aside_Å": 2.95}, {"element": "Te", "ahead_Å": 3.41, "aside_Å": 2.83}]}, "threshold_displacement_energy_in_r²SCAN": {"for_any_lasting_damage": {"eV": 8.69, "between_eV": [8.29, 9.09]}, "for_a_vacancy_and_an_interstitial": {"eV": 8.69, "between_eV": [8.29, 9.09]}, "about": "Each is the middle of the two kicks that it lies between. The second needs an empty site: one that is left over when as many sites as possible are each given an atom of their own, within 0.8 of their shortest bond, or 0.65 for an atom of another element that has a nearer site. The second is usually sought up to three times the first, or 153 eV. The first also counts switched bonds and swapped atoms, if they cost over 0.5 eV. Either counts damage among any of the crystal's elements, and not only the struck one."}, "kicks_tried_in_r²SCAN": [{"kick_eV": 6.91, "outcome": "no damage: the crystal healed", "farthest_move_of_the_struck_atom_Å": 1.18, "most_kinetic_energy_of_another_atom_eV": 3.4, "fs": 411, "steps": 66, "drift_in_energy_as_percent_of_the_kick": -0.1}, {"kick_eV": 8.29, "outcome": "no damage: the crystal healed", "farthest_move_of_the_struck_atom_Å": 1.23, "most_kinetic_energy_of_another_atom_eV": 4.4, "fs": 480, "steps": 78, "drift_in_energy_as_percent_of_the_kick": -0.4}, {"kick_eV": 9.09, "outcome": "damage (empty sites: 1 Sb; atoms between sites or sharing one: 1 Sb)", "farthest_move_of_the_struck_atom_Å": 1.27, "most_kinetic_energy_of_another_atom_eV": 5.1, "stored_energy_eV": 1.1, "fs": 957, "steps": 143, "drift_in_energy_as_percent_of_the_kick": -0.5}, {"kick_eV": 9.95, "outcome": "damage (empty sites: 1 Sb; atoms between sites or sharing one: 1 Sb)", "farthest_move_of_the_struck_atom_Å": 1.3, "most_kinetic_energy_of_another_atom_eV": 5.8, "stored_energy_eV": 1.1, "fs": 967, "steps": 146, "drift_in_energy_as_percent_of_the_kick": -0.5}], "course_of_the_weakest_damaging_kick_in_r²SCAN": {"kick_eV": 9.09, "columns": ["fs", "the struck atom's distance from its site, Å", "its kinetic energy, eV", "the cell's potential energy, eV"], "rows": [[8.04, 0.3, 8.89, 0.19], [11.11, 0.41, 8.69, 0.39], [17.37, 0.63, 7.93, 1.14], [24.02, 0.85, 6.37, 2.6], [36.49, 1.16, 1.88, 5.7], [51.8, 1.27, 0.04, 3.94], [79.18, 1.09, 0.68, 3.77], [118.41, 0.65, 1.09, 3.35], [176.56, 0.17, 1.08, 4.92], [266.56, 0.48, 0.23, 5.49], [394.06, 0.32, 0.16, 4.66], [589.06, 0.43, 0.1, 3.72], [881.56, 0.24, 0.01, 3.1]], "highest_potential_energy": {"eV": 6.45, "as_percent_of_the_kick": 71, "fs": 229.1, "the_struck_atom's_distance_from_its_site_Å": 0.57}, "most_kinetic_energy_of_another_atom": {"element": "Te", "eV": 5.08, "fs": 97.5}, "closest_approaches_Å": {"Sb–Sb": 3.55, "Sb–Te": 2.14, "Te–Te": 2.36}, "error_of_the_PAW_files_for_two_free_atoms_that_close_as_percent_of_the_kick": {"Sb–Te": 0.2, "Te–Te": -0.1}}, "what_it_leaves_in_r²SCAN": {"kick_eV": 9.09, "the_struck_atom_ends": "on its own site, 0.1 Å from its start", "empty_sites": [{"element": "Sb", "from_the_struck_atom's_site_Å": 3.17}], "atoms_out_of_place": 1, "those_atoms": [{"atom": "another Sb (number 106)", "moved_Å": 2.57, "nearest_site": "Sb", "from_that_site_Å": 2.57, "from_the_nearest_empty_site_or_its_periodic_image_Å": 2.57, "neighbours_Å": [["Te", 2.88], ["Te", 2.88], ["Te", 2.89], ["Te", 3.31], ["Te", 3.31], ["Te", 3.33]]}], "atoms_that_took_a_like_atom's_site": 0, "stored_energy_eV": 1.1, "stored_as_percent_of_the_kick": 12}, "energies_by_method": {"about": "Single points in VASP, without spin, on the r²SCAN structures from the kick of 9.09 eV, each less the perfect cell's energy in the same method. They show how far the methods agree on the energies behind the threshold, and aren't thresholds themselves.", "potential_energy_of_its_highest_frame": {"r²SCAN": {"eV": 6.46}, "PBEsol": {"eV": 5.95, "percent_over_r²SCAN": -7.8}, "RPBE": {"eV": 6.4, "percent_over_r²SCAN": -0.8}, "HSE06": {"eV": 5.97, "percent_over_r²SCAN": -7.6}, "with_other_settings": {"r²SCAN on four k-points": {"eV": 6.37, "percent_over_r²SCAN": -1.3}, "r²SCAN at 500 eV, with the PAW files Sb_d_GW, Te_GW": {"eV": 6.38, "percent_over_r²SCAN": -1.2}}, "the_methods_agree_on_its_sign": true}, "energy_stored_in_the_relaxed_damage": {"r²SCAN": {"eV": 1.1}, "PBEsol": {"eV": 0.99, "percent_over_r²SCAN": -10.2}, "RPBE": {"eV": 1.13, "percent_over_r²SCAN": 2.6}, "HSE06": {"eV": 0.96, "percent_over_r²SCAN": -13.1}, "with_other_settings": {"r²SCAN on four k-points": {"eV": 1.1, "percent_over_r²SCAN": -0.5}, "r²SCAN at 500 eV, with the PAW files Sb_d_GW, Te_GW": {"eV": 1.1, "percent_over_r²SCAN": 0.2}}, "the_methods_agree_on_its_sign": true}, "spin": "In r²SCAN, a start from parallel moments on the atoms around the damage finds no lower state with spin."}, "projectiles_from_r²SCAN's_threshold_for_any_damage": {"about": "The least energy with which each could hand a free atom of this element 8.69 eV, in one head-on collision. These aren't a real ion's thresholds: it loses energy on its way in and pushes on several atoms at once, but in a compound can hand on more by way of another element's atom.", "ions_eV": {"H": 279.0, "He": 73.7, "B": 30.2, "F": 19.3, "Ar": 12.0, "As": 9.32, "Xe": 8.69}, "electron_keV": 371.0}, "doubts": ["Some of these results are doubtful; see the notes after them."], "structures": {"about": "Lengths are in Å, positions are Cartesian, and atoms are counted from 0.", "primitive_cell": {"symbols": ["Sb", "Sb", "Te", "Te", "Te"], "cell": [[2.1429, 1.2372, 10.3616], [-2.1429, 1.2372, 10.3616], [0.0, -2.4744, 10.3616]], "positions": [[0.0, 0.0, 12.3389], [0.0, 0.0, 18.7458], [0.0, 0.0, 0.0], [0.0, 0.0, 6.6796], [0.0, 0.0, 24.4051]]}, "struck_atom_of_the_primitive_cell": 2, "supercell_in_primitive_vectors": [[-4, 1, 2], [0, 3, -4], [0, -4, 3]], "struck_atom_of_the_supercell": {"number": 2, "starts_at": [-2.142, -13.61, -20.718]}, "supercell_after_the_kick_of_9.09_eV": {"symbols": ["Sb", "Sb", "Te", "Te", "Te", "Sb", "Sb", "Te", "Te", "Te", "Sb", "Sb", "Te", "Te", "Te", "Sb", "Sb", "Te", "Te", "Te", "Sb", "Sb", "Te", "Te", "Te", "Sb", "Sb", "Te", "Te", "Te", "Sb", "Sb", "Te", "Te", "Te", "Sb", "Sb", "Te", "Te", "Te", "Sb", "Sb", "Te", "Te", "Te", "Sb", "Sb", "Te", "Te", "Te", "Sb", "Sb", "Te", "Te", "Te", "Sb", "Sb", "Te", "Te", "Te", "Sb", "Sb", "Te", "Te", "Te", "Sb", "Sb", "Te", "Te", "Te", "Sb", "Sb", "Te", "Te", "Te", "Sb", "Sb", "Te", "Te", "Te", "Sb", "Sb", "Te", "Te", "Te", "Sb", "Sb", "Te", "Te", "Te", "Sb", "Sb", "Te", "Te", "Te", "Sb", "Sb", "Te", "Te", "Te", "Sb", "Sb", "Te", "Te", "Te", "Sb", "Sb", "Te", "Te", "Te", "Sb", "Sb", "Te", "Te", "Te", "Sb", "Sb", "Te", "Te", "Te", "Sb", "Sb", "Te", "Te", "Te", "Sb", "Sb", "Te", "Te", "Te", "Sb", "Sb", "Te", "Te", "Te", "Sb", "Sb", "Te", "Te", "Te"], "cell": [[-10.7144, -8.6604, -10.3616], [-6.4286, 13.6091, -10.3616], [8.5715, -12.3719, -10.3616]], "positions": [[-2.12, -13.59, -8.44], [-2.17, -13.56, -1.86], [-2.14, -13.66, -20.7], [-2.16, -13.6, -14.06], [-2.16, -13.61, 3.68], [-4.27, -9.88, -8.33], [-4.29, -9.89, -1.97], [-4.29, -9.88, -20.71], [-4.27, -9.89, -14.05], [-4.29, -9.88, 3.69], [-6.52, -6.13, -8.48], [-6.43, -6.18, -1.96], [-6.42, -6.19, -20.74], [-6.42, -6.18, -14.0], [-6.42, -6.15, 3.67], [-6.41, -8.65, 2.03], [-6.4, -8.68, 8.42], [-6.4, -8.68, -10.35], [-6.43, -8.66, -3.68], [-6.43, -8.68, 14.06], [-8.58, -2.46, -8.34], [-8.57, -2.47, -2.03], [-8.57, -2.47, -20.76], [-8.33, -2.33, -14.04], [-8.55, -2.47, 3.64], [-8.53, -4.93, 1.92], [-8.53, -5.0, 8.48], [-8.6, -4.92, -10.35], [-8.58, -4.95, -3.7], [-8.58, -4.97, 14.05], [-10.72, 1.13, -8.48], [-10.71, 1.24, -1.98], [-10.71, 1.24, -20.74], [-10.72, 1.23, -14.0], [-10.7, 1.2, 3.7], [-2.15, -6.23, -8.32], [-2.15, -6.17, -1.97], [-2.14, -6.17, -20.72], [-2.15, -6.18, -14.04], [-2.14, -6.14, 3.68], [-2.17, -8.64, 2.05], [-2.15, -8.67, 8.39], [-2.13, -8.68, -10.36], [-2.15, -8.67, -3.67], [-2.13, -8.68, 14.07], [-4.29, -2.49, -8.34], [-4.26, -2.48, -2.0], [-4.29, -2.46, -20.75], [-4.3, -2.49, -14.01], [-4.28, -2.48, 3.68], [-4.29, -4.92, 1.95], [-4.28, -4.98, 8.36], [-4.26, -4.96, -10.34], [-4.29, -4.96, -3.68], [-4.28, -4.97, 14.06], [-6.44, 1.25, -8.37], [-6.42, 1.23, -2.01], [-6.42, 1.24, -20.72], [-6.46, 1.24, -13.99], [-6.41, 1.23, 3.69], [-6.44, -1.21, 2.02], [-6.44, -1.24, 8.4], [-6.43, -1.23, -10.32], [-6.43, -1.23, -3.71], [-6.42, -1.24, 14.04], [-8.55, 2.44, 2.03], [-8.57, 2.47, 8.37], [-8.58, 2.51, -10.34], [-8.58, 2.47, -3.7], [-8.57, 2.5, 14.06], [2.1, -8.63, 1.94], [2.12, -8.71, 8.46], [2.12, -8.68, -10.36], [2.14, -8.67, -3.68], [2.15, -8.68, 14.03], [0.0, -2.5, -8.41], [0.0, -2.45, -2.01], [-0.02, -2.45, -20.76], [0.01, -2.5, -14.04], [0.0, -2.47, 3.67], [-0.01, -4.94, 1.93], [0.0, -5.0, 8.4], [0.0, -4.99, -10.38], [-0.01, -4.94, -3.69], [0.0, -4.96, 14.04], [-2.15, 1.18, -8.45], [-2.17, 1.26, -1.86], [-2.15, 1.24, -20.74], [-2.14, 1.22, -14.04], [-2.15, 1.24, 3.66], [-2.15, -1.22, 1.99], [-2.14, -1.27, 8.37], [-2.14, -1.25, -10.35], [-2.14, -1.21, -3.66], [-2.12, -1.3, 13.99], [-4.2, 2.52, 1.88], [-4.28, 2.46, 8.37], [-4.29, 2.47, -10.35], [-4.28, 2.48, -3.66], [-4.3, 2.46, 13.97], [-6.44, 6.18, 1.98], [-6.44, 6.19, 8.37], [-6.43, 6.21, -10.36], [-6.42, 6.17, -3.66], [-6.47, 6.23, 13.97], [6.42, -8.66, 1.85], [6.44, -8.66, 5.81], [6.48, -8.63, -10.36], [6.42, -8.67, -3.68], [6.43, -8.68, 14.08], [4.24, -4.91, 1.9], [4.3, -4.91, 8.47], [4.28, -4.96, -10.33], [4.28, -4.95, -3.69], [4.31, -4.96, 14.05], [2.13, -1.22, 2.0], [2.14, -1.24, 8.36], [2.15, -1.26, -10.35], [2.16, -1.21, -3.66], [2.15, -1.24, 14.05], [0.0, 2.48, 1.97], [0.02, 2.46, 8.37], [0.01, 2.45, -10.38], [0.01, 2.2, -3.68], [0.01, 2.47, 13.97], [0.0, -0.06, 12.29], [0.07, 0.02, 18.85], [0.0, 0.01, 0.03], [-0.01, -0.01, 6.67], [0.0, 0.01, 24.39], [-2.14, 6.18, 2.02], [-2.15, 6.19, 8.36], [-2.16, 6.19, -10.38], [-2.38, 6.32, -3.69], [-2.16, 6.19, 13.97], [-4.28, 9.88, 2.0], [-4.27, 9.89, 8.36], [-4.28, 9.9, -10.38], [-4.27, 9.89, -3.65], [-4.28, 9.88, 14.04]]}}, "notes_on_the_results": {"doubts": ["At 9.09 eV an atom ends 0.86 bonds from its own site, close to where that site would count as empty or not, so the threshold for a vacancy may rest on our choice of that limit."]}, "run_times": ["r²SCAN+rVV10 relaxation of the crystal's own cell in VASP (5 atoms): 5,179 s on 16 vCPUs (AMD EPYC).", "r²SCAN relaxation in VASP (140 atoms): 598 s on 32 vCPUs (AMD EPYC).", "a leg of a r²SCAN trajectory in VASP, 8 runs (140 atoms): 262 to 3,762 s each on 32 vCPUs (AMD EPYC, Intel Xeon).", "r²SCAN relaxation after a trajectory, in VASP, 2 runs (140 atoms): 542 to 646 s each on 32 vCPUs (AMD EPYC, Intel Xeon).", "single points in VASP (r²SCAN, PBEsol, RPBE), 3 runs (140 atoms): 188 to 286 s each on 32 vCPUs (AMD EPYC).", "single point in VASP (r²SCAN), 7 runs (140 atoms): 275 to 4,853 s each on 32 vCPUs (AMD EPYC).", "single points in VASP (r²SCAN, HSE06), 3 runs (140 atoms): 3,393 to 4,995 s each on 32 vCPUs (AMD EPYC).", "r²SCAN single point in VASP, with Bader's charges by critic2 (140 atoms): 302 s on 32 vCPUs (Intel Xeon)."]}